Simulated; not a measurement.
{"formula": "Na5TaS4Br2", "space_group": "Amm2", "property": "orbital make-up of the electronic states", "method": {"name": "r²SCAN+rVV10, with Löwdin's projections of the states", "program": "our DFT code", "known_error": "In our tests on 61 crystals, our DFT code and VASP agreed within 0.05 eV on a centre and 1 point on a share nine times in ten, but another choice of orbitals often changes a share by 10 to 60% of itself, and typically moves a centre by 0.1 eV, or by 0.3 for an early metal's d and 0.7 for a metal's p."}, "notes": ["Our DFT code projects the states on free atoms' orbitals, made orthogonal by Löwdin's method, and our own script averages over energy, so counts and shares are approximate.", "A shell's centre is the mean energy of the middle 80% of its filled states, over all its element's atoms, and its marks are the means around their 10% and 90% points. Its count includes its share of the bonds, so a formally empty shell has one too.", "Energies are from the valence-band top, and states are counted down to −17 eV. A shell may have gaps between its marks, so its centre is a mean and needn't be a level. Weight in a distant band can pull a mark far out, and the centre too.", "The shares of the highest filled and the lowest empty state are means over any states that are degenerate with them. Those within 0.3 eV can differ, since a flatter band nearby can outweigh that state.", "The rest of the states lies in shells that aren't named, such as most elements' outer s, or in no orbital, as between the atoms. Most metals' empty p shells aren't projected on, so their neighbours' counts and shares take in part of that weight.", "These states are calculated without spin–orbit coupling, which would split Br 4p and Ta 5d.", "The remaining notes are on the crystal's structure and ground state.", "The gap in r²SCAN+rVV10 is typically 20 to 30% too narrow, by our tests."], "structure": {"cell": {"a": 8.305, "b": 11.003, "c": 6.88}, "sites": [["Na", "2a", 0, 0, 0], ["Na", "8f", 0.2633, 0.1927, 0.4762], ["Ta", "2b", 0.5, 0, -0.0042], ["S", "4c", 0.2814, 0, 0.1954], ["S", "4e", 0.5, 0.1649, 0.7944], ["Br", "4d", 0, 0.1919, 0.7386]], "relaxed_in": "r²SCAN+rVV10", "starting_structure": "a calculated one from the Alexandria database"}, "values": {"filled_shells": {"Ta 5d": {"electrons_per_atom": 3.6, "centre_eV": null, "lower_mark_eV": null, "upper_mark_eV": -1.5}, "S 3p": {"electrons_per_atom": 4.9, "centre_eV": -1.52, "lower_mark_eV": -2.7, "upper_mark_eV": -0.4}, "Br 4p": {"electrons_per_atom": 5.7, "centre_eV": -1.64, "lower_mark_eV": -2.6, "upper_mark_eV": -0.7}}, "shares_within_0.3_eV_of_the_valence_band_top_percent": {"S 3p": 95, "Br 4p": 3, "Ta 5d": 1, "the rest": 1}, "shares_within_0.3_eV_of_the_conduction_band_bottom_percent": {"Ta 5d": 62, "S 3p": 20, "Br 4p": 1, "the rest": 17}, "shares_of_the_highest_filled_state_percent": {"S 3p": 98, "Br 4p": 1, "the rest": 1}, "shares_of_the_lowest_empty_state_percent": {"Ta 5d": 62, "S 3p": 16, "Br 4p": 1, "the rest": 21}}, "ground_state": {"method": "r²SCAN+rVV10", "program": "our DFT code", "energy_above_hull_meV_per_atom": 46, "magnetic_order": "none"}, "notes_on_the_results": {"notes": ["Part of Ta 5d lies far down, among the s bands, which pull its lower mark down to −8.2 eV, and can pull its centre too, which comes out at −2.52 eV, so neither is given as a value."]}, "run_times": {"this_property": ["Our DFT code, r²SCAN+rVV10 single point with density of states (12 atoms, 75 k-points, 700-point k-mesh for the density of states): 30 s on 16 vCPUs (Intel Xeon)."]}}